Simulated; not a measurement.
{"formula": "AlO(OH)", "space_group": "Pmn2_1", "property": "effective masses", "method": {"name": "r²SCAN without spin–orbit coupling or phonons, as the bare bands' conductivity masses, averaged over each edge's carriers at 300 K", "program": "The DFT code and BoltzTraP2 26.3.1", "known_error": "In our tests against HSE06 with spin–orbit coupling, r²SCAN's mean masses were 8% off for the electrons of 12 semiconductors and 13% off for the holes of nine, which were mostly too light."}, "notes": ["A carrier's mass is the harmonic mean over directions.", "The distance to the next band is the least at one k-point, among the states within 0.1 eV of the edge.", "The remaining notes are on the crystal's structure and ground state.", "The measured crystal that matches it was made under high pressure, and may be only metastable at normal pressure.", "A real form can lie above another if it is made at high pressure or temperature. DFT can also misrank two forms, as r²SCAN puts rutile above anatase, and hcp Co above bcc.", "The gap in r²SCAN is typically 20 to 30% too narrow, by our tests."], "values": {"electron_mass_mₑ": 0.4, "electron_masses_by_direction_mₑ": {"along a": 0.4, "along c": 0.4, "along b": 0.42}, "electron_density_of_states_mass_mₑ": 0.4, "effective_density_of_conduction_states_at_300_K_per_cm3": 6.3e+18, "conduction_bottom_at": "Γ", "distance_to_the_next_conduction_band_eV": 3.16, "hole_mass_mₑ": 2.2, "hole_masses_by_direction_mₑ": {"along c": 0.93, "along a": 4.9, "along b": 12}, "hole_density_of_states_mass_mₑ": 5.6, "effective_density_of_valence_states_at_300_K_per_cm3": 3.3e+20, "valence_top_at": "Γ", "distance_to_the_next_valence_band_eV": 0.2}, "structure": {"cell": {"a": 2.832, "b": 4.226, "c": 4.715}, "sites": [["Al", "2a", 0, 0.2235, 0], ["O", "2a", 0, 0.0008, 0.3413], ["O", "2a", 0, 0.5009, 0.6454], ["H", "2a", 0, 0.3068, 0.5176]], "relaxed_in": "r²SCAN", "starting_structure": "a measured one from the Crystallography Open Database"}, "ground_state": {"method": "r²SCAN", "program": "dft", "energy_above_hull_meV_per_atom": 26, "magnetic_order": "none"}, "notes_on_the_results": {"notes": ["The remaining notes are on the crystal's structure and ground state.", "The crystal lies 26 meV per atom above another structure of this formula, a measured one (COD 9005758) in space group Pnma."]}, "run_times": {"this_property": ["r²SCAN single point with band energies, 6 runs (8 atoms, 144 k-points): from 4 s (bands at 1 k-point) to 9 s (bands at 284 k-points) on 4 vCPUs (AMD EPYC), summing to 44 s.", "BoltzTraP2, band interpolation and Boltzmann transport (8 atoms, 3 bands, 660 irreducible k-points): 12 s on 4 vCPUs (AMD EPYC).", "Together these used 3.7 vCPU-minutes."]}}